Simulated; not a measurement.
{"material": "HfIr₃ on AlN(0001)", "family": "contacts to nitride semiconductors", "design": {"semiconductor": "AlN", "face": "(0001)", "contact": "HfIr3"}, "name": "HfIr₃ on AlN(0001)", "semiconductor": "AlN", "semiconductor_face": "(0001)", "contact": "HfIr3", "contact_structure": "relaxed from COD 1522740", "contact_space_group": "Pm-3m", "spin": "none, so any magnetic order is left out", "terminating_element": null, "segregated_element": null, "method": "Periodic cells of alternating semiconductor and contact, each with two interfaces and its own orientation of the contact, which takes the strain. The learned potential PET-MAD chose each cell's endings and arrangement. Our DFT code then relaxed all but the semiconductor's middle in r²SCAN (PAW, 480 eV). A barrier joins r²SCAN's Fermi level to the bulk's HSE06 band edges through the electrostatic potential in that middle, with spin–orbit coupling in the valence edge. It is the named face's, and the interface energy is the mean of that face's and the opposite one's. The interface energy is against the bulk semiconductor and the strained contact, whose strain energy is the learned potential's, at the chemical potentials given, which are in the middle of any range that is left free, and against the pure element for any added atoms. That with no reservoir has each cell at the potentials that favour it least, of those that the two crystals allow. A relaxation has settled once its forces are under 0.12 eV/Å and the next step promises under 0.03 eV, or once they are under 0.35 eV/Å and two steps have gained under 0.03 eV.", "check_against_measurements": {"summary": "This method failed its comparison with measurements on such contacts. Against published electron barriers of 13 contacts on GaN and AlN, it was 1.16 eV off (root mean square), though studies of n-type and p-type layers differ by more than that among themselves. Within one study, the difference between two contacts was 1.00 eV off, which is worse than the 0.42 eV of predicting none. AlGaN₂, BN, most compounds and interface energies are unchecked. That comparison came before the search was made to favour stoichiometric faces, and a rerun of most of its cases was still worse than predicting none. The calculated gaps of GaN and AlN are 3.15 and 5.61 eV, against a measured 3.43 (Liu et al., MRS Proceedings) and 6.02 (Physical Review B 82, 075208, 2010). So these values are this method's, and aren't known to be a real contact's.", "properties": {}}, "notes": ["with one cell, the barrier is that of the arrangement found, and another search could give a different one", "on this polar face the barrier is rough, as the potential's slope in the semiconductor's middle is followed in a straight line to the face", "every interface is clean and at 0 K; the search lets the outer 3 to 4 Å of each crystal mix, which for a reactive metal can take up most or all of the contact, as that may be only 11 Å thick", "the search is short and can miss the lowest arrangement, and the barriers have no image lowering or band bending", "the k-mesh is shifted to leave out the zone's centre, so states at a band's very edge aren't sampled; a negative barrier means that the Fermi level lies in the band, and its size is rough", "VASP supplied the band edges' small steps from the k-mesh to the true extrema, and the spin–orbit shift", "in choosing the cells, any more or less N than a stoichiometric face has was priced at whichever end of the semiconductor's range of chemical potentials favours it least", "the search could add or remove outer atoms, so the element that meets the contact needn't be the one that usually ends this face"], "electron_barrier_eV": 2.94, "hole_barrier_eV": 2.67, "hse06_band_gap_eV": 5.61, "interface_energy_J_per_m2": 2.23, "interface_energy_with_no_reservoir_J_per_m2": 2.9, "values_are": "means over the cells", "cells_without_a_result": 0, "barrier_standard_error_eV": 0.27, "barrier_standard_error_is": "from the 0.27 eV by which such a contact's cells usually scatter", "chemical_potentials_against_the_elements_eV": {"Al": -1.63, "N": -1.63, "Hf": -1.7, "Ir": -0.57}, "cells": [{"contact_face": "(100)", "contact_strains_percent": [0.3, -3.5], "area_angstrom2": 75.2, "formula": "Al81Hf20Ir49N81", "electron_barrier_eV": 2.94, "hole_barrier_eV": 2.67, "interface_energy_J_per_m2": 2.23, "rough_electron_barrier_at_the_opposite_face_eV": 2.71, "k_mesh": [6, 2, 1], "largest_force_eV_per_angstrom": 0.095, "relaxation_settled": true, "thickest_mixed_layer_angstrom": 0.0, "contact_atoms": 69, "contact_atoms_over_3.6_angstrom_from_the_semiconductors": 50, "structure_from_the_learned_potential": {"lattice_angstrom": [[0.0, 5.38, 0.0], [-13.977, -2.69, 0.0], [1.58, 2.922, 37.037]], "species": ["Ir", "Ir", "Ir", "Ir", "Ir", "Ir", "Ir", "Ir", "Ir", "Ir", "Hf", "Ir", "Ir", "Ir", "Ir", "Hf", "Hf", "Hf", "Hf", "N", "N", "N", "N", "N", "N", "N", "N", "N", "Al", "Al", "Al", "Al", "Al", "Al", "Al", "Al", "Al", "N", "N", "N", "N", "N", "N", "N", "N", "N", "Al", "Al", "Al", "Al", "Al", "Al", "Al", "Al", "Al", "N", "N", "N", "N", "N", "N", "N", "N", "N", "Al", "Al", "Al", "Al", "Al", "Al", "Al", "Al", "Al", "N", "N", "N", "N", "N", "N", "N", "N", "N", "Al", "Al", "Al", "Al", "Al", "Al", "Al", "Al", "Al", "N", "N", "N", "N", "N", "N", "N", "N", "N", "Al", "Al", "Al", "Al", "Al", "Al", "Al", "Al", "Al", "N", "N", "N", "N", "N", "N", "N", "N", "N", "Al", "Al", "Al", "Al", "Al", "Al", "Al", "Al", "Al", "N", "N", "N", "N", "N", "N", "N", "N", "N", "Al", "Al", "Al", "Al", "Al", "Al", "Al", "Al", "Al", "N", "N", "N", "N", "N", "N", "N", "N", "N", "Al", "Al", "Al", "Al", "Al", "Al", "Al", "Al", "Al", "N", "N", "N", "N", "N", "N", "N", "N", "N", "Al", "Al", "Al", "Al", "Al", "Al", "Al", "Al", "Al", "Ir", "Ir", "Ir", "Ir", "Ir", "Hf", "Hf", "Hf", "Hf", "Hf", "Ir", "Ir", "Ir", "Ir", "Ir", "Ir", "Ir", "Ir", "Ir", "Ir", "Hf", "Hf", "Hf", "Hf", "Hf", "Ir", "Ir", "Ir", "Ir", "Ir", "Ir", "Ir", "Ir", "Ir", "Ir", "Ir", "Ir", "Ir", "Ir", "Ir", "Hf", "Hf", "Hf", "Hf", "Hf", "Ir", "Ir", "Ir", "Ir", "Ir"], "cartesian_positions_angstrom": [[-4.181, 4.095, -14.34], [-9.793, 1.405, -14.341], [-9.793, -1.283, -14.336], [-4.183, 1.406, -14.337], [-12.598, 1.393, -14.3], [-1.379, 4.082, -14.302], [-6.992, 1.4, -14.283], [-6.986, -1.29, -14.284], [-1.381, 1.418, -14.293], [-12.599, -1.27, -14.29], [-13.979, -2.638, -12.427], [-11.095, 2.747, -12.355], [-2.886, 0.057, -12.354], [-5.368, 2.738, -12.327], [-8.605, 0.049, -12.328], [-8.232, 2.75, -12.303], [-5.748, 0.06, -12.304], [-2.56, 2.764, -12.297], [-11.416, 0.075, -12.296], [-1.592, 2.683, -10.333], [-12.384, -0.007, -10.333], [-9.319, -0.005, -10.288], [-4.658, 2.685, -10.287], [-13.976, -2.684, -10.276], [-10.87, 2.679, -10.242], [-3.106, -0.01, -10.24], [-6.172, 0.001, -10.2], [-7.804, 2.69, -10.199], [-13.976, -0.874, -9.726], [-1.545, 4.476, -9.694], [-12.431, 1.787, -9.694], [-7.748, -0.889, -9.659], [-6.229, 1.801, -9.658], [-9.336, 1.77, -9.634], [-4.64, 4.46, -9.634], [-3.116, 1.759, -9.63], [-10.861, -0.931, -9.63], [-13.976, -0.886, -7.82], [-1.551, 4.48, -7.793], [-12.426, 1.79, -7.794], [-7.769, -0.89, -7.764], [-6.208, 1.8, -7.763], [-10.866, -0.902, -7.764], [-3.111, 1.788, -7.765], [-9.33, 1.782, -7.758], [-4.646, 4.471, -7.757], [-13.977, -2.683, -7.199], [-1.547, 2.692, -7.182], [-12.43, 0.002, -7.182], [-7.769, 2.692, -7.172], [-6.209, 0.002, -7.172], [-3.097, -0.01, -7.16], [-10.88, 2.68, -7.16], [-9.315, -0.005, -7.147], [-4.663, 2.685, -7.147], [-12.428, -0.001, -5.287], [-9.32, -0.003, -5.264], [-10.876, 2.688, -5.273], [-6.21, -0.002, -5.276], [-7.767, 2.688, -5.276], [-3.101, -0.002, -5.273], [-4.657, 2.687, -5.264], [-0.0, 0.003, -5.295], [-1.55, 2.689, -5.287], [-0.0, 1.791, -4.68], [-10.876, -0.897, -4.675], [-12.429, 1.792, -4.68], [-7.763, -0.899, -4.675], [-9.319, 1.793, -4.674], [-4.658, 4.483, -4.674], [-6.214, 1.791, -4.675], [-1.548, 4.482, -4.68], [-3.102, 1.792, -4.675], [0.0, 1.793, -2.781], [-10.871, -0.897, -2.781], [-12.424, 1.793, -2.781], [-7.765, -0.897, -2.781], [-9.318, 1.793, -2.781], [-4.659, 4.483, -2.781], [-6.212, 1.793, -2.781], [-1.553, 4.483, -2.781], [-3.106, 1.793, -2.781], [-12.424, 0.0, -2.193], [-9.318, 0.0, -2.193], [-10.871, 2.69, -2.193], [-6.212, 0.0, -2.193], [-7.765, 2.69, -2.193], [-3.106, 0.0, -2.193], [-4.659, 2.69, -2.193], [0.0, 0.0, -2.193], [-1.553, 2.69, -2.193], [-12.424, 0.0, -0.294], [-9.318, 0.0, -0.294], [-10.871, 2.69, -0.294], [-6.212, 0.0, -0.294], [-7.765, 2.69, -0.294], [-3.106, 0.0, -0.294], [-4.659, 2.69, -0.294], [0.0, 0.0, -0.294], [-1.553, 2.69, -0.294], [0.0, 1.793, 0.294], [-10.871, -0.897, 0.294], [-12.424, 1.793, 0.294], [-7.765, -0.897, 0.294], [-9.318, 1.793, 0.294], [-4.659, 4.483, 0.294], [-6.212, 1.793, 0.294], [-1.553, 4.483, 0.294], [-3.106, 1.793, 0.294], [0.0, 1.793, 2.193], [-10.871, -0.897, 2.193], [-12.424, 1.793, 2.193], [-7.765, -0.897, 2.193], [-9.318, 1.793, 2.193], [-4.659, 4.483, 2.193], [-6.212, 1.793, 2.193], [-1.553, 4.483, 2.193], [-3.106, 1.793, 2.193], [-12.424, 0.0, 2.781], [-9.318, 0.0, 2.781], [-10.871, 2.69, 2.781], [-6.212, 0.0, 2.781], [-7.765, 2.69, 2.781], [-3.106, 0.0, 2.781], [-4.659, 2.69, 2.781], [0.0, 0.0, 2.781], [-1.553, 2.69, 2.781], [-12.424, 0.009, 4.682], [-9.32, -0.006, 4.69], [-10.878, 2.691, 4.686], [-6.207, 0.006, 4.683], [-7.758, 2.686, 4.688], [-3.113, -0.004, 4.688], [-4.664, 2.695, 4.683], [0.007, 0.001, 4.686], [-1.55, 2.684, 4.69], [0.015, 1.793, 5.267], [-10.886, -0.896, 5.266], [-12.424, 1.792, 5.289], [-7.752, -0.896, 5.254], [-9.322, 1.797, 5.25], [-4.67, 4.481, 5.281], [-6.202, 1.792, 5.282], [-1.548, 4.487, 5.25], [-3.118, 1.794, 5.254], [-1.544, 4.486, 7.145], [-9.325, 1.796, 7.146], [-3.128, 1.794, 7.153], [-7.741, -0.896, 7.154], [-10.9, -0.893, 7.176], [-13.946, -0.892, 7.178], [-4.681, -0.895, 7.206], [-6.19, 1.794, 7.208], [-12.425, 1.796, 7.222], [-9.316, -0.016, 7.665], [-1.554, 2.675, 7.667], [-3.102, -0.006, 7.709], [-7.768, 2.686, 7.713], [-10.857, 2.7, 7.766], [-0.014, 0.012, 7.771], [-4.643, 2.704, 7.809], [-6.227, 0.014, 7.812], [-12.423, 0.017, 7.826], [-9.305, -0.08, 9.53], [-1.568, 2.613, 9.532], [-3.072, -0.046, 9.593], [-7.801, 2.649, 9.599], [-10.809, 2.707, 9.693], [-0.065, 0.022, 9.702], [-4.597, 2.74, 9.799], [-6.272, 0.053, 9.805], [-12.421, 0.071, 9.856], [-9.293, 1.64, 10.203], [-1.582, 4.332, 10.209], [-3.044, 1.693, 10.271], [-7.828, -0.989, 10.278], [-10.814, -0.868, 10.338], [-12.424, 1.976, 10.357], [-0.056, 1.833, 10.343], [-4.64, -0.765, 10.361], [-6.23, 1.931, 10.364], [-9.582, 0.342, 12.622], [-1.236, 3.026, 12.628], [-3.98, 0.268, 12.713], [-6.84, 2.951, 12.724], [-12.397, 2.934, 12.765], [-12.401, 0.237, 12.744], [-6.749, 0.252, 12.777], [-4.072, 2.947, 12.781], [-1.176, 0.331, 12.843], [-9.64, 3.025, 12.847], [-2.619, 4.325, 14.718], [-8.197, 1.633, 14.718], [-10.994, 1.617, 14.72], [-13.797, 1.617, 14.721], [-5.403, 1.612, 14.722], [-2.603, 1.656, 14.726], [-8.212, -1.034, 14.727], [-5.411, -1.076, 14.725], [-13.794, -1.042, 14.739], [-10.998, -1.04, 14.74], [-4.015, 2.98, 16.752], [-1.222, 0.29, 16.74], [-9.6, 2.98, 16.74], [-6.808, 0.29, 16.754], [-12.4, 0.296, 16.764], [-4.008, 0.288, 16.717], [-1.214, 2.984, 16.733], [-9.604, 0.294, 16.734], [-6.809, 2.977, 16.716], [-12.396, -2.402, 16.706], [-2.613, 4.324, 18.727], [-13.793, -1.058, 18.727], [-8.203, -1.055, 18.726], [-5.41, 1.636, 18.729], [-11.0, 1.64, 18.73], [-5.405, -1.054, 18.73], [-2.614, 1.636, 18.726], [-11.0, -1.057, 18.728], [-8.203, 1.635, 18.728], [-13.792, 1.641, 18.73], [-3.998, 2.984, 20.723], [-1.245, 0.294, 20.706], [-9.58, 2.984, 20.708], [-6.825, 0.294, 20.721], [-12.398, 0.295, 20.696], [-4.033, 0.293, 20.744], [-1.212, 2.984, 20.739], [-9.605, 0.294, 20.74], [-6.787, 2.983, 20.742], [-12.399, -2.397, 20.767]]}, "structure_relaxed_in_r2scan": {"lattice_angstrom": [[0.0, 5.38, 0.0], [-13.977, -2.69, 0.0], [1.58, 2.861, 37.071]], "species": ["Ir", "Ir", "Ir", "Ir", "Ir", "Ir", "Ir", "Ir", "Ir", "Ir", "Hf", "Ir", "Ir", "Ir", "Ir", "Hf", "Hf", "Hf", "Hf", "N", "N", "N", "N", "N", "N", "N", "N", "N", "Al", "Al", "Al", "Al", "Al", "Al", "Al", "Al", "Al", "N", "N", "N", "N", "N", "N", "N", "N", "N", "Al", "Al", "Al", "Al", "Al", "Al", "Al", "Al", "Al", "N", "N", "N", "N", "N", "N", "N", "N", "N", "Al", "Al", "Al", "Al", "Al", "Al", "Al", "Al", "Al", "N", "N", "N", "N", "N", "N", "N", "N", "N", "Al", "Al", "Al", "Al", "Al", "Al", "Al", "Al", "Al", "N", "N", "N", "N", "N", "N", "N", "N", "N", "Al", "Al", "Al", "Al", "Al", "Al", "Al", "Al", "Al", "N", "N", "N", "N", "N", "N", "N", "N", "N", "Al", "Al", "Al", "Al", "Al", "Al", "Al", "Al", "Al", "N", "N", "N", "N", "N", "N", "N", "N", "N", "Al", "Al", "Al", "Al", "Al", "Al", "Al", "Al", "Al", "N", "N", "N", "N", "N", "N", "N", "N", "N", "Al", "Al", "Al", "Al", "Al", "Al", "Al", "Al", "Al", "N", "N", "N", "N", "N", "N", "N", "N", "N", "Al", "Al", "Al", "Al", "Al", "Al", "Al", "Al", "Al", "Ir", "Ir", "Ir", "Ir", "Ir", "Hf", "Hf", "Hf", "Hf", "Hf", "Ir", "Ir", "Ir", "Ir", "Ir", "Ir", "Ir", "Ir", "Ir", "Ir", "Hf", "Hf", "Hf", "Hf", "Hf", "Ir", "Ir", "Ir", "Ir", "Ir", "Ir", "Ir", "Ir", "Ir", "Ir", "Ir", "Ir", "Ir", "Ir", "Ir", "Hf", "Hf", "Hf", "Hf", "Hf", "Ir", "Ir", "Ir", "Ir", "Ir"], "cartesian_positions_angstrom": [[-4.186, 4.091, -14.348], [-9.791, 1.402, -14.348], [-9.793, -1.297, -14.345], [-4.183, 1.393, -14.344], [-12.612, 1.395, -14.315], [-1.37, 4.088, -14.315], [-6.991, 1.392, -14.302], [-6.985, -1.298, -14.299], [-1.362, 1.393, -14.305], [-12.61, -1.3, -14.305], [-13.976, -2.661, -12.429], [-11.031, 2.738, -12.302], [-2.946, 0.048, -12.302], [-5.259, 2.732, -12.259], [-8.717, 0.041, -12.26], [-8.194, 2.733, -12.303], [-5.783, 0.045, -12.303], [-2.506, 2.748, -12.336], [-11.471, 0.06, -12.336], [-1.599, 2.687, -10.337], [-12.378, -0.004, -10.337], [-9.306, -0.002, -10.219], [-4.67, 2.688, -10.218], [-13.977, -2.686, -10.28], [-10.868, 2.686, -10.208], [-3.109, -0.003, -10.208], [-6.174, -0.002, -10.191], [-7.802, 2.688, -10.191], [-13.977, -0.871, -9.743], [-1.551, 4.479, -9.703], [-12.426, 1.789, -9.703], [-7.744, -0.894, -9.655], [-6.233, 1.796, -9.654], [-9.335, 1.778, -9.623], [-4.642, 4.469, -9.623], [-3.121, 1.77, -9.625], [-10.855, -0.921, -9.625], [-13.977, -0.885, -7.82], [-1.549, 4.479, -7.789], [-12.427, 1.789, -7.789], [-7.764, -0.894, -7.748], [-6.213, 1.796, -7.748], [-10.871, -0.897, -7.747], [-3.106, 1.793, -7.747], [-9.328, 1.787, -7.734], [-4.648, 4.477, -7.734], [-13.977, -2.682, -7.206], [-1.544, 2.694, -7.182], [-12.433, 0.004, -7.182], [-7.767, 2.691, -7.164], [-6.21, 0.001, -7.164], [-3.094, -0.008, -7.162], [-10.883, 2.682, -7.162], [-9.314, -0.004, -7.15], [-4.663, 2.686, -7.15], [-12.429, 0.001, -5.282], [-9.32, -0.003, -5.26], [-10.878, 2.689, -5.268], [-6.21, -0.001, -5.265], [-7.767, 2.689, -5.265], [-3.098, -0.001, -5.268], [-4.657, 2.687, -5.259], [-0.0, 0.005, -5.295], [-1.548, 2.691, -5.282], [-0.0, 1.792, -4.682], [-10.876, -0.896, -4.679], [-12.43, 1.794, -4.682], [-7.763, -0.898, -4.676], [-9.32, 1.794, -4.677], [-4.656, 4.484, -4.677], [-6.213, 1.792, -4.676], [-1.547, 4.483, -4.682], [-3.101, 1.793, -4.679], [0.0, 1.793, -2.781], [-10.871, -0.897, -2.781], [-12.424, 1.793, -2.781], [-7.765, -0.897, -2.781], [-9.318, 1.793, -2.781], [-4.659, 4.483, -2.781], [-6.212, 1.793, -2.781], [-1.553, 4.483, -2.781], [-3.106, 1.793, -2.781], [-12.424, 0.0, -2.193], [-9.318, 0.0, -2.193], [-10.871, 2.69, -2.193], [-6.212, 0.0, -2.193], [-7.765, 2.69, -2.193], [-3.106, 0.0, -2.193], [-4.659, 2.69, -2.193], [0.0, 0.0, -2.193], [-1.553, 2.69, -2.193], [-12.424, 0.0, -0.294], [-9.318, 0.0, -0.294], [-10.871, 2.69, -0.294], [-6.212, 0.0, -0.294], [-7.765, 2.69, -0.294], [-3.106, 0.0, -0.294], [-4.659, 2.69, -0.294], [0.0, 0.0, -0.294], [-1.553, 2.69, -0.294], [0.0, 1.793, 0.294], [-10.871, -0.897, 0.294], [-12.424, 1.793, 0.294], [-7.765, -0.897, 0.294], [-9.318, 1.793, 0.294], [-4.659, 4.483, 0.294], [-6.212, 1.793, 0.294], [-1.553, 4.483, 0.294], [-3.106, 1.793, 0.294], [0.0, 1.793, 2.193], [-10.871, -0.897, 2.193], [-12.424, 1.793, 2.193], [-7.765, -0.897, 2.193], [-9.318, 1.793, 2.193], [-4.659, 4.483, 2.193], [-6.212, 1.793, 2.193], [-1.553, 4.483, 2.193], [-3.106, 1.793, 2.193], [-12.424, 0.0, 2.781], [-9.318, 0.0, 2.781], [-10.871, 2.69, 2.781], [-6.212, 0.0, 2.781], [-7.765, 2.69, 2.781], [-3.106, 0.0, 2.781], [-4.659, 2.69, 2.781], [0.0, 0.0, 2.781], [-1.553, 2.69, 2.781], [-12.424, 0.018, 4.677], [-9.321, 0.002, 4.685], [-10.879, 2.7, 4.682], [-6.207, 0.015, 4.678], [-7.757, 2.695, 4.685], [-3.114, 0.005, 4.685], [-4.664, 2.704, 4.678], [0.008, 0.01, 4.682], [-1.549, 2.692, 4.685], [0.016, 1.803, 5.273], [-10.887, -0.887, 5.272], [-12.424, 1.8, 5.295], [-7.752, -0.885, 5.258], [-9.322, 1.806, 5.252], [-4.671, 4.489, 5.286], [-6.2, 1.8, 5.287], [-1.548, 4.496, 5.252], [-3.118, 1.805, 5.257], [-1.545, 4.503, 7.14], [-9.325, 1.812, 7.14], [-3.126, 1.813, 7.148], [-7.744, -0.877, 7.15], [-10.901, -0.876, 7.173], [-13.946, -0.876, 7.176], [-4.684, -0.88, 7.202], [-6.188, 1.809, 7.204], [-12.425, 1.81, 7.22], [-9.319, 0.003, 7.678], [-1.552, 2.694, 7.678], [-3.105, 0.013, 7.712], [-7.766, 2.704, 7.716], [-10.858, 2.717, 7.775], [-0.014, 0.029, 7.779], [-4.642, 2.72, 7.822], [-6.228, 0.03, 7.825], [-12.423, 0.031, 7.846], [-9.31, -0.044, 9.53], [-1.562, 2.65, 9.53], [-3.079, -0.011, 9.578], [-7.794, 2.682, 9.585], [-10.814, 2.728, 9.681], [-0.059, 0.044, 9.691], [-4.601, 2.754, 9.789], [-6.267, 0.066, 9.797], [-12.421, 0.077, 9.85], [-9.29, 1.68, 10.189], [-1.585, 4.373, 10.191], [-3.034, 1.727, 10.253], [-7.837, -0.957, 10.261], [-10.806, -0.853, 10.34], [-12.424, 1.983, 10.37], [-0.064, 1.85, 10.344], [-4.633, -0.749, 10.358], [-6.235, 1.947, 10.36], [-9.541, 0.24, 12.655], [-1.281, 2.922, 12.658], [-3.926, 0.192, 12.71], [-6.886, 2.878, 12.719], [-12.392, 2.885, 12.768], [-12.404, 0.203, 12.73], [-6.678, 0.191, 12.758], [-4.145, 2.884, 12.764], [-1.121, 0.232, 12.85], [-9.684, 2.93, 12.857], [-2.613, 4.246, 14.731], [-8.203, 1.556, 14.734], [-10.996, 1.55, 14.724], [-13.796, 1.548, 14.724], [-5.407, 1.547, 14.719], [-2.615, 1.569, 14.735], [-8.201, -1.118, 14.735], [-5.409, -1.141, 14.721], [-13.794, -1.112, 14.74], [-11.001, -1.11, 14.744], [-4.009, 2.906, 16.757], [-1.222, 0.222, 16.744], [-9.593, 2.912, 16.744], [-6.807, 0.217, 16.758], [-12.397, 0.22, 16.765], [-4.014, 0.216, 16.725], [-1.218, 2.916, 16.731], [-9.6, 0.227, 16.732], [-6.801, 2.906, 16.726], [-12.397, -2.474, 16.725], [-2.614, 4.259, 18.742], [-13.795, -1.125, 18.735], [-8.203, -1.124, 18.741], [-5.408, 1.565, 18.745], [-10.997, 1.571, 18.74], [-5.408, -1.125, 18.746], [-2.613, 1.565, 18.742], [-10.997, -1.126, 18.735], [-8.203, 1.57, 18.745], [-13.797, 1.571, 18.74], [-3.997, 2.912, 20.734], [-1.231, 0.223, 20.726], [-9.586, 2.912, 20.726], [-6.819, 0.223, 20.733], [-12.397, 0.221, 20.688], [-4.026, 0.222, 20.766], [-1.221, 2.914, 20.749], [-9.596, 0.222, 20.75], [-6.79, 2.912, 20.766], [-12.396, -2.469, 20.779]]}}], "notes_on_the_results": {"notes": ["the search could add or remove atoms at the chemical potentials given, as if from a reservoir, and the interface energy includes what that gained; had the two crystals been their only source, with pure elements left over, the same cells would give 2.90 J/m², or less if those elements reacted in turn"]}, "run_times": ["structure search with the learned potential PET-MAD, 2 runs (76 to 231 atoms): 551 to 1,340 s each on 16 vCPUs (AMD EPYC).", "r²SCAN relaxation in our DFT code (231 atoms): 1,047 s on 16 vCPUs (AMD EPYC).", "r²SCAN single point in our DFT code (231 atoms): 1,715 s on 16 vCPUs (AMD EPYC)."]}